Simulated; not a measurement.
{"formula": "MgZn3Ga", "space_group": "P2_1/m", "property": "electric field gradients and quadrupole couplings", "method": {"name": "r²SCAN", "program": "dft", "known_error": "In our tests on 74 crystals, 83 quadrupole couplings of various elements lay typically 10% from the measured ones, and within 25% four times in five, though small ones can be far off."}, "notes": ["The gradients are for atoms at rest. Vzz is the tensor's principal value of largest size. A coupling is the size of eQVzz/h, for the isotope's tabulated quadrupole moment Q (Stone, IAEA, INDC(NDS)-0833, 2021). A site's number counts its element's sites in the structure's order."], "caution": "Some of these results are doubtful; see the notes after them.", "values": {"sites": {"Mg": {"Vzz_1e21_V_per_m2": 1.57, "asymmetry": 0.11, "isotope": "25Mg", "quadrupole_coupling_size_MHz": 7.54, "highest_NQR_line_MHz": 2.26}, "Zn1": {"Vzz_1e21_V_per_m2": -2.93, "asymmetry": 0.11, "isotope": "67Zn", "quadrupole_coupling_size_MHz": 8.66, "highest_NQR_line_MHz": 2.59}, "Zn2": {"Vzz_1e21_V_per_m2": 4.85, "asymmetry": 0.66, "isotope": "67Zn", "quadrupole_coupling_size_MHz": 14.3, "highest_NQR_line_MHz": 4.01}, "Ga": {"Vzz_1e21_V_per_m2": 4.45, "asymmetry": 0.96, "Vzz_axis": "at 86° to its shortest bond (to Zn)", "isotope": "69Ga", "quadrupole_coupling_size_MHz": 18.4, "highest_NQR_line_MHz": 10.5}}}, "structure": {"cell": {"a": 5.067, "b": 5.026, "c": 6.605, "beta": 85.38}, "sites": [["Mg", "2e", 0.143, 0.25, 0.3556], ["Zn", "2e", 0.6236, 0.25, 0.5383], ["Zn", "4f", 0.3243, 0.0017, 0.8082], ["Ga", "2e", 0.8559, 0.25, 0.8738]], "relaxed_in": "r²SCAN", "starting_structure": "a calculated one from the Alexandria database"}, "ground_state": {"method": "r²SCAN", "program": "dft", "energy_above_hull_meV_per_atom": 70, "magnetic_order": "none"}, "notes_on_the_results": {"notes": ["By Löwdin's projections, Ga's p orbital along the axis of Vzz holds 1.03 electrons, and the two across it 1.15 each on average. These counts move charge from anions to cations, so they compare only between sites with like neighbours, and to about 0.03 electron. In our tests an imbalance of under 0.2 electron followed the gradient poorly.", "At Mg, Zn1 and Zn2, a coarser mesh of k-points may change the gradient by up to a quarter, or by 0.04 × 10²¹ V/m² where it is small.", "Where the asymmetry is near 1, Vzz's sign and axis say little.", "The remaining notes are on the crystal's structure and ground state.", "Started from a learned potential's guess instead, DFT relaxes the crystal into another form, with space group P2_1/m and 16.55 Å³ per atom, which is 18 meV per atom lower, and which the energy above the hull doesn't count."]}, "run_times": {"this_property": ["r²SCAN single point with electric field gradients, 2 runs (10 atoms): 28 s (1,134 k-points) and 41 s (2,376 k-points) on 16 vCPUs (AMD EPYC).", "r²SCAN single point (10 atoms, 540 k-points): 15 s on 16 vCPUs (AMD EPYC).", "Together these used 22 vCPU-minutes."]}}